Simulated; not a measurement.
{"formula": "Yb5Ru19P12", "space_group": "P-62m", "property": "Mössbauer parameters", "of": {"nucleus": "99Ru"}, "method": {"name": "r²SCAN", "program": "dft", "known_error": "In our tests its isomer shifts missed 11 measured ones by 0.06 mm/s on average, of a range of 1.9."}, "notes": ["The parameters are for atoms at rest. Velocities are for the γ ray of 89.4 keV. The coupling is eQVzz, for the excited level's tabulated quadrupole moment Q of +231 mb (Stone, IAEA, INDC(NDS)-0833, 2021). A site's number counts its element's sites in the structure's order.", "The hyperfine field rests on the calculated magnetic order, leaves out its orbital and dipolar parts, which can be as large, and isn't given as a value. In our tests on two oxides, with parallel spins, it was 0.9 and 2.9 times the measured one.", "The isomer shift is against Ru metal, from the density at the nucleus by a straight line that is fitted to the measured shifts of 11 sites. Four of those are complex ions, which we calculated in salts of our own choice. We haven't compared this nucleus's calculated couplings with measured ones.", "Spin–orbit coupling is left out, which can move the gradients at and beside Yb. In our tests it moved some heavy elements' by next to nothing, and Bi's in Bi₂Se₃ by over half.", "The gradients are those of the magnetic state, whose order, uneven filling of the orbitals or slight distortion can give a site a gradient or an asymmetry that the structure's symmetry forbids.", "The gradient at Ru depends on how its open d shell is filled, which spin–orbit coupling, left out here, can change. In our tests on four salts of Fe with nearly degenerate d orbitals, the splittings were mostly 1.6 to 3 times too large.", "The remaining notes are on the crystal's structure and ground state.", "r²SCAN binds trivalent Yb too weakly, by about 0.6 eV for each Yb atom beyond its usual error, and divalent YbCl₂ by 0.4, in our tests against measurement. It also puts Yb's filled 4f levels too high, which narrows the gap of a compound of divalent Yb or closes it."], "caution": "The crystal's structure or ground state is in some doubt; see the notes after the results.", "values": {"sites": {"Ru1": {"isomer_shift_mm_per_s": -0.07, "quadrupole_coupling_mm_per_s": 1.14, "Vzz_1e21_V_per_m2": 14.7, "asymmetry": 0, "Vzz_axis": "along c", "contact_hyperfine_field_T": null}, "Ru2": {"isomer_shift_mm_per_s": -0.63, "quadrupole_coupling_mm_per_s": -0.71, "Vzz_1e21_V_per_m2": -9.13, "asymmetry": 0.68, "Vzz_axis": "at right angles to c (towards a neighbouring P)", "contact_hyperfine_field_T": null}, "Ru3": {"isomer_shift_mm_per_s": -0.29, "quadrupole_coupling_mm_per_s": 0.37, "Vzz_1e21_V_per_m2": 4.84, "asymmetry": 0.64, "Vzz_axis": "at right angles to c", "contact_hyperfine_field_T": null}, "Ru4": {"isomer_shift_mm_per_s": -0.37, "quadrupole_coupling_mm_per_s": 0.5, "Vzz_1e21_V_per_m2": 6.42, "asymmetry": 0.05, "Vzz_axis": "at right angles to c", "contact_hyperfine_field_T": null}, "Ru5": {"isomer_shift_mm_per_s": -0.38, "quadrupole_coupling_mm_per_s": 0.31, "Vzz_1e21_V_per_m2": 3.98, "asymmetry": 0.73, "Vzz_axis": "at right angles to c", "contact_hyperfine_field_T": null}}, "mean_isomer_shift_mm_per_s": -0.39}, "structure": {"cell": {"a": 12.431, "c": 3.955}, "sites": [["Yb", "2c", "1/3", "2/3", 0], ["Yb", "3g", 0.1823, 0, 0.5], ["Ru", "1a", 0, 0, 0], ["Ru", "3f", 0.5549, 0, 0], ["Ru", "3g", 0.7164, 0, 0.5], ["Ru", "6j", 0.1852, 0.807, 0], ["Ru", "6k", 0.1252, 0.4918, 0.5], ["P", "3f", 0.3737, 0, 0], ["P", "3f", 0.8149, 0, 0], ["P", "6k", 0.172, 0.6942, 0.5]], "relaxed_in": "r²SCAN", "starting_structure": "a calculated one from the Materials Project"}, "ground_state": {"method": "r²SCAN", "program": "dft", "energy_above_hull_meV_per_atom": 0, "magnetic_order": "ferromagnetic", "kind_of_order_is_decided_in_this_method": false}, "notes_on_the_results": {"notes": ["At Ru1 the calculation gives a contact hyperfine field of +7.8 T, counted as positive along the crystal's net spin moment.", "At Ru2 the calculation gives a contact hyperfine field of −2.0 to −1.5 T, counted as positive along the crystal's net spin moment.", "At Ru3 the calculation gives a contact hyperfine field of −1.1 to −0.9 T, counted as positive along the crystal's net spin moment.", "At Ru4 the calculation gives a contact hyperfine field of −0.2 to +0.1 T, counted as positive along the crystal's net spin moment.", "At Ru5 the calculation gives a contact hyperfine field of −0.8 to −0.6 T, counted as positive along the crystal's net spin moment.", "By Löwdin's projections, Ru1's d orbitals hold 7.61 electrons, and dxy + dx²−y² − (dxz + dyz)/2 − dz² is −0.18, with z along the axis of Vzz; Ru2's d orbitals hold 7.39 electrons, and dxy + dx²−y² − (dxz + dyz)/2 − dz² is −0.02, with z along the axis of Vzz; Ru4's d orbitals hold 7.48 electrons, and dxy + dx²−y² − (dxz + dyz)/2 − dz² is −0.11, with z along the axis of Vzz. These counts move charge from anions to cations, so they compare only between sites with like neighbours, and to about 0.03 electron. A positive imbalance makes Vzz more positive, but uneven p orbitals, which aren't counted, often outweigh it.", "The remaining notes are on the crystal's structure and ground state.", "The magnetic order is undecided, since the lowest states are too close to rank with confidence. DFT often gives a metal weak moments that the real one lacks, so this one's may not be real.", "Spin–orbit coupling takes the ground state's density of states at the Fermi level from 0.96 to 1.28 per eV per atom. So large a change may come from a sharp peak, and is then unreliable.", "Spin–orbit coupling takes the ground state's largest spin moment from 0.38 to 0.26 μB."]}, "run_times": {"this_property": ["r²SCAN single point with electric field gradients, with its SCF unconverged, 2 runs (36 atoms, spin-polarised): 32 min (176 k-points) and 58 min (325 k-points) on 16 vCPUs (Intel Xeon).", "r²SCAN single point with electric field gradients, 2 runs (36 atoms, spin-polarised): 32 min (176 k-points) and 48 min (325 k-points) on 32 vCPUs (Intel Xeon).", "r²SCAN single point, with its SCF unconverged (36 atoms, 224 k-points, spin-polarised): 31 min on 16 vCPUs (Intel Xeon).", "r²SCAN single point (36 atoms, 224 k-points, spin-polarised): 64 min on 32 vCPUs (Intel Xeon).", "Together these used 109 vCPU-hours."]}}